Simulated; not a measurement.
{"formula": "C13H14Cl2CoN2", "space_group": "Imm2", "property": "relaxed structure and formation energy", "method": {"name": "r²SCAN+rVV10", "program": "dft", "known_error": "On molecular and organic crystals with hydrogen in our tests, none with a Hubbard U, it put 14 formation energies 0.1 eV per atom below their measured enthalpies, and made volumes 5% too small, on average. Its competing phases and elements may have used one too. Put on one zero, their energies agreed within 0.13 meV per atom in nine of ten, but about one magnetic run in fifty ended in another state."}, "notes": ["The hull is built from a list of measured and predicted phases of these elements, in the same method. Most of those were relaxed by a learned potential and then loosely by DFT, which in a few left the potential's cell as it was.", "In our tests the cohesive energies of 22 transition metals missed by 0.4 eV per atom on average, and a compound carries its elements' errors in proportion.", "The formation energy leaves out zero-point energy, which matters with so much hydrogen, and in our tests those of compounds rich in N–H bonds lay 0.06 to 0.19 eV per atom below their measured enthalpies.", "An organic compound can lie far above the hull and still keep, since its bonds change only over high barriers.", "The groups are judged by their atoms' distances, and leave out bonds to metals.", "A label such as H1 counts that element's sites, in the structure's order.", "The formation energy is relative to N₂ molecules, H₂ molecules, ferromagnetic fcc Co (lower in r²SCAN+rVV10 than its usual form), graphite and Cl₂ molecules.", "Our list of phases has no other structure of this formula, so none was compared.", "Its gap is called direct or indirect in the zone of the magnetic cell, which is twice as large as the crystal's primitive cell and folds its bands.", "Without a U, the gap in r²SCAN+rVV10 of a compound with moments on an open d shell can be several times too narrow.", "r²SCAN+rVV10 can choose the wrong magnetic order, or give one to a crystal that really has none."], "structure": {"cell": {"a": 11.464, "b": 12.582, "c": 4.319}, "sites": [["N", "4d", 0, 0.1389, 0], ["H", "4c", 0.4228, 0, 0.4584], ["H", "8e", 0.0713, 0.1376, 0.8584], ["H", "8e", 0.1869, 0.2387, 0.2233], ["H", "8e", 0.1863, 0.3932, 0.5804], ["Co", "2a", 0, 0, 0.244], ["C", "2b", 0, 0.5, 0.8103], ["C", "4d", 0, 0.2292, 0.2018], ["C", "4d", 0, 0.4022, 0.6086], ["C", "8e", 0.1051, 0.2721, 0.3036], ["C", "8e", 0.1045, 0.3582, 0.5048], ["Cl", "4c", 0.1657, 0, 0.5235]], "relaxed_in": "r²SCAN+rVV10", "before_relaxation": {"source": "a measured one from the Crystallography Open Database", "space_group": "Imm2", "cell": {"a": 11.693, "b": 12.715, "c": 4.425}, "sites": [["N", "4d", 0, 0.1378, 0], ["H", "4c", 0.4329, 0, 0.4009], ["H", "8e", 0.0622, 0.1395, 0.8804], ["H", "8e", 0.1696, 0.2434, 0.2269], ["H", "8e", 0.1702, 0.3872, 0.5423], ["Co", "2a", 0, 0, 0.2417], ["C", "2b", 0, 0.5, 0.7718], ["C", "4d", 0, 0.2292, 0.1918], ["C", "4d", 0, 0.4029, 0.5796], ["C", "8e", 0.1005, 0.2724, 0.2895], ["C", "8e", 0.1009, 0.3586, 0.4802], ["Cl", "4c", 0.1623, 0, 0.5145]]}}, "values": {"formation_energy_eV_per_atom": -0.178, "energy_above_hull_meV_per_atom": 147, "cohesive_energy_eV_per_atom": 4.87, "band_gap_eV": 2.18, "gap_is_direct": false, "least_direct_gap_eV": 2.2, "density_g_per_cm3": 1.75, "volume_Å3_per_atom": 9.73, "magnetic_order": "antiferromagnetic", "kind_of_order_is_decided_in_this_method": true, "net_moment_μB_per_formula_unit": 0.0, "covalent_groups_of_non_metals_per_formula_unit": {"C13H14N2": 1}, "dimensions_of_bonding": 1, "is_polar": true, "nearest_neighbours_Å": {"N–H": 1.02, "H–C": 1.08, "C–C": 1.39, "N–Co": 2.04, "Co–Cl": 2.25}, "neighbours": {"N": "2 H at 1.02 Å (106° apart), 1 C at 1.43 Å and 1 Co at 2.04 Å (C–N–Co 111°)", "H1, H3 and H4": "1 C at 1.08 to 1.09 Å", "H2": "1 N at 1.02 Å, facing 1 Cl at 2.50 Å (N–H···Cl 135°)", "Co": "2 N at 2.04 Å (118° apart) and 2 Cl at 2.25 Å [CoN₂Cl₂ tetrahedron, angles 106 to 118°]", "C1": "2 H at 1.09 Å (108° apart) and 2 C at 1.51 Å (C–C–C 109°)", "C2": "2 C at 1.39 Å and 1 N at 1.43 Å", "C3": "3 C (2 at 1.39 and 1 at 1.51 Å)", "C4 and C5": "1 H at 1.08 to 1.09 Å and 2 C at 1.39 Å (C–C–C 120 to 121°)", "Cl": "1 Co at 2.25 Å"}, "lowest_mixture_of_other_formulas": [{"formula": "NH4Cl", "space_group": "P-43m", "share_of_atoms": 0.375, "formation_energy_eV_per_atom": -0.706, "structure_is_from": "the Materials Project"}, {"formula": "C", "share_of_atoms": 0.359}, {"formula": "CH4", "space_group": "I-43m", "share_of_atoms": 0.234, "formation_energy_eV_per_atom": -0.258, "structure_is_from": "the Materials Project"}, {"formula": "Co", "share_of_atoms": 0.031}], "energy_above_that_mixture_meV_per_atom": 147}, "measured": ["Measured at an unlisted temperature: a = 11.693 Å, b = 12.715 Å and c = 4.425 Å (Carlucci et al., CrystEngComm, 2006; COD 7203455). The relaxed volume is 5.3% smaller. In the measured cell, the relaxed fractional coordinates put every atom but H within 0.10 Å of its measured place, and every H within 0.23 Å. A measured place of H is often rough, above all where it was found with X-rays, which hardly see H and put it too near the atom that it is bonded to.", "Measured: volume 10.28 Å³/atom (293 K, diffraction)."], "notes_on_the_results": {"notes": ["DFT reaches this structure both by itself and after a learned potential has taken the relaxation's first steps. No distortion of lower symmetry was looked for, except any that an order of spins or orbitals brings, so the crystal may be unstable against one.", "Its volume ends 5% smaller than in the measured structure from which it began. The calculation leaves out thermal and zero-point expansion.", "The strongest bonds, judged by their lengths, form chains, and the shortest contact between those is H–H at 2.29 Å. Between atoms other than H it is N–Cl at 3.30 Å."]}, "run_times": {"relaxation_and_ground_state": ["The learned potential PET-OMat, first guess at the structure, which DFT may not use (32 atoms): 13 s on 4 vCPUs (AMD EPYC).", "r²SCAN+rVV10 single point, 5 runs (spin-polarised): from 12 s (32 atoms, 24 k-points) to 15 s (64 atoms, 12 k-points, light settings) on 16 vCPUs (AMD EPYC), summing to 67 s.", "r²SCAN+rVV10 single point, 2 runs (32 atoms, 24 k-points, light settings): 11 s and 19 s (spin-polarised) on 4 vCPUs (AMD EPYC).", "r²SCAN+rVV10 relaxation, 5 runs (spin-polarised): from 27 s (32 atoms, 24 k-points, 9 steps) to 97 s (64 atoms, 90 k-points, 2 steps) on 16 vCPUs (AMD EPYC), summing to 3.6 min.", "r²SCAN+rVV10 single point with band energies, 3 runs (64 atoms, 90 k-points, spin-polarised): from 84 s (bands at 15 k-points) to 2.0 min (bands at 60 k-points) on 16 vCPUs (AMD EPYC), summing to 5.2 min.", "Together these used 2.7 vCPU-hours."]}}